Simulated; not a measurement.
{"formula": "Na2Ag2ThTe4", "space_group": "C2/m", "property": "spin–orbit splittings at the band edges", "method": {"name": "r²SCAN with spin–orbit coupling", "program": "dft", "known_error": "In our tests on 11 semiconductors with no atom heavier than tellurium, r²SCAN's split-off energies were typically 5% under the measured ones (in Carrier and Wei, arXiv:cond-mat/0403409), while its gaps are usually too narrow, and its spin splittings have had only one test against measurement (Sakano et al., arXiv:1205.3005)."}, "notes": ["The bands, and so the gap, were made self-consistent with spin–orbit coupling, with no atom moved.", "The crystal has an inversion, which with time reversal keeps every level twofold, so no band's spins are split.", "The remaining notes are on the crystal's structure and ground state.", "r²SCAN+rVV10 puts Cu's and Ag's filled d levels too high, so such a compound's gap is typically 0.6 to 1.1 eV too narrow, and can close."], "caution": "Some of these results are doubtful; see the notes after them.", "structure": {"cell": {"a": 15.948, "b": 4.441, "c": 8.235, "beta": 115.06}, "sites": [["Na", "4i", 0.1338, 0, 0.568], ["Ag", "4i", 0.3118, 0, 0.0007], ["Th", "2a", 0, 0, 0], ["Te", "4i", 0.2147, 0, 0.2339], ["Te", "4i", 0.4957, 0, 0.2648]], "relaxed_in": "r²SCAN+rVV10", "starting_structure": "a calculated one from the Alexandria database"}, "values": {"r²SCAN_gap_without_the_coupling_eV": 0.85, "r²SCAN_gap_with_the_coupling_eV": 0.78, "valence_top_at": "Γ", "conduction_bottom_at": "Γ", "valence_spin_splitting_meV": 0, "valence_spin_splitting_coefficient_α_eV_Å": 0, "conduction_spin_splitting_meV": 0, "conduction_spin_splitting_coefficient_α_eV_Å": 0}, "ground_state": {"method": "r²SCAN+rVV10", "program": "dft", "energy_above_hull_meV_per_atom": 8, "magnetic_order": "none"}, "notes_on_the_results": {"notes": ["Without the coupling, the valence edge at Γ has three levels within 712 meV. With it, the second pair of levels there lies 494 meV lower than the first, and the third 899 meV lower. The closest fit to one threefold level has a split-off energy of 462 meV. That doesn't count as a value, since levels so far apart may be unrelated, and fit by chance.", "Without the coupling, the conduction edge isn't a threefold level that lies clear of the other bands, so it gets no split-off energy."]}, "run_times": {"this_property": ["r²SCAN single point, 2 runs (9 atoms): 10 s (45 k-points) and 31 s (144 k-points) on 4 vCPUs (Intel Xeon).", "r²SCAN single point with band energies (9 atoms, 96 k-points, bands at 157 k-points): 5 s on 16 vCPUs (AMD EPYC).", "r²SCAN single point with band energies (9 atoms, 96 k-points, bands at 5 k-points): 23 s on 4 vCPUs (Intel Xeon).", "r²SCAN+SOC single point with band energies (9 atoms, 60 k-points, with a search for the band edges over many further k-points): 8 s on 16 vCPUs (AMD EPYC).", "Together these used 7.7 vCPU-minutes."]}}